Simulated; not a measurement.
{"formula": "CdIn2S4", "space_group": "Fd-3m", "property": "relaxed structure and ground state", "method": {"name": "r²SCAN", "program": "VASP 6.6.1", "in_general": "The crystal is relaxed with density functional theory in VASP, a plane-wave PAW code, using r²SCAN, a meta-GGA functional, with spin. DFT starts from a learned potential's guess (PET-MAD or PET-OMat) where that lies near the starting structure, and from the starting structure too where the guess goes far. A few collinear magnetic orders are tried wherever a moment survives, and the relaxation keeps the starting symmetry unless such an order lowers it. All this is at 0 K, for perfectly ordered crystals, without zero-point energy, spin–orbit coupling, a Hubbard U or long-range dispersion forces. VASP gives the energies, forces and stresses, and our own optimiser moves the atoms and the cell, with the stress corrected for the finite cutoff.", "caveats": ["It is calculated as a normal spinel, with all the Cd on the tetrahedral sites. Real samples can be partly inverted."]}, "values": {"volume_Å3_per_atom": 23.2, "density_g_per_cm3": 4.81, "formation_energy_eV_per_atom": -0.818, "cohesive_energy_eV_per_atom": 3.33, "band_gap_eV": 1.76, "least_direct_gap_eV": 1.89, "magnetic_order": "none"}, "structure": {"origin_choice": 2, "cell": {"a": 10.912}, "sites": [["Cd", "8a", 0.125, 0.125, 0.125], ["In", "16d", 0.5, 0.5, 0.5], ["S", "32e", 0.2595, 0.2595, 0.2595]], "relaxed_in": "r²SCAN", "starting_structure": "a measured one from the Crystallography Open Database", "before_relaxation": {"space_group": "Fd-3m", "origin_choice": 2, "cell": {"a": 10.797}, "sites": [["Cd", "8a", 0.125, 0.125, 0.125], ["In", "16d", 0.5, 0.5, 0.5], ["S", "32e", 0.261, 0.261, 0.261]]}}, "measured": ["Measured at an unlisted temperature: a = 10.797 Å (Hahn and Klingler, Zeitschrift für anorganische und allgemeine Chemie, 1950; COD 9012323). The relaxed volume is 3.2% larger. In the measured cell, the relaxed fractional coordinates put every atom within 0.03 Å of its measured place."], "notes_on_the_results": {"notes": ["Relaxed CdIn₂S₄: space group Fd-3m, 14 atoms in the primitive cell, 23.20 Å³ per atom, 4.81 g/cm³", "Neighbours: Cd has 4 S at 2.54 Å [CdS₄ tetrahedron]. In has 6 S at 2.63 Å [InS₆ octahedron, angles 85 to 95°]. S has 1 Cd at 2.54 Å and 3 In at 2.63 Å. The shortest In–In distance is 3.86 Å.", "Formation energy: −0.818 eV per atom, from hcp Cd (space group P6_3/mmc), tetragonal In (space group I4/mmm) and orthorhombic S₈ (space group Fddd).", "Magnetism: no moments survive from a start with parallel spins.", "Band gap (r²SCAN): 1.76 eV, indirect, from a point near k = (0.6, 0.6, 0) to Γ. The least direct gap is 1.89 eV, at Γ. Here k is in the reciprocal axes of the conventional cell."]}, "run_times": {"this_calculation": ["VASP, r²SCAN single point, 2 runs (14 atoms): 2.6 min (16 k-points, spin-polarised, light settings) and 2.7 min (4×4×4 k-mesh) on 4 vCPUs (Intel Xeon).", "The learned potential PET-OMat, finite-difference Hessian to precondition DFT's relaxation (14 atoms): 10 s on 4 vCPUs (AMD EPYC).", "VASP, r²SCAN relaxation (14 atoms, 16 k-points, 3 steps): 3.4 min on 4 vCPUs (Intel Xeon).", "VASP, r²SCAN single point with band energies (14 atoms, 3×3×3 k-mesh, bands at 30 k-points): 8.7 min on 4 vCPUs (Intel Xeon).", "Together these used 71 vCPU-minutes."]}}